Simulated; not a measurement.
{"formula": "CsTa3O6(SeO3)2", "space_group": "P-3m1", "property": "relaxed structure and ground state", "method": {"name": "r²SCAN+rVV10", "program": "dft", "spin_orbit_shift_from": {"band gap": "r²SCAN+rVV10+SOC", "formation energy": "r²SCAN+rVV10+SOC"}, "in_general": "The crystal is relaxed with density functional theory in a plane-wave PAW code, using r²SCAN+rVV10, with spin. That is r²SCAN, a meta-GGA functional, with the nonlocal rVV10 term for dispersion forces. DFT starts from a learned potential's guess (PET-MAD or PET-OMat) where that lies near the starting structure, and from the starting structure too where the guess goes far. A few collinear magnetic orders are tried wherever a moment survives, and the relaxation keeps the starting symmetry unless such an order lowers it. All this is at 0 K, for perfectly ordered crystals, without zero-point energy, spin–orbit coupling or a Hubbard U."}, "structure": {"cell": {"a": 5.542, "c": 10.378}, "sites": [["Cs", "1a", 0, 0, 0], ["Ta", "1b", 0, 0, 0.5], ["Ta", "2d", "1/3", "2/3", 0.2963], ["Se", "2d", "1/3", "2/3", 0.7551], ["O", "6i", 0.1657, 0.8343, 0.389], ["O", "6i", 0.4924, 0.5076, 0.8309]], "relaxed_in": "r²SCAN+rVV10", "starting_structure": "a measured one from the Crystallography Open Database", "before_relaxation": {"space_group": "P-3m1", "cell": {"a": 5.515, "c": 10.571}, "sites": [["Cs", "1a", 0, 0, 0], ["Ta", "1b", 0, 0, 0.5], ["Ta", "2d", "1/3", "2/3", 0.3004], ["Se", "2d", "1/3", "2/3", 0.7527], ["O", "6i", 0.166, 0.834, 0.3913], ["O", "6i", 0.4934, 0.5066, 0.8253]]}}, "values": {"volume_Å3_per_atom": 15.34, "density_g_per_cm3": 6.17, "formation_energy_eV_per_atom": -2.355, "cohesive_energy_eV_per_atom": 5.99, "band_gap_eV": 3.17, "least_direct_gap_eV": 3.17, "formation_energy_with_spin_orbit_eV_per_atom": -2.351, "band_gap_with_spin_orbit_eV": 3.09, "magnetic_order": "none"}, "measured": ["Measured at an unlisted temperature: a = 5.515 Å and c = 10.571 Å (Cao et al., Inorganic Chemistry, 2015; COD 4343180). The relaxed volume is 0.9% smaller. In the measured cell, the relaxed fractional coordinates put every atom within 0.06 Å of its measured place."], "notes_on_the_results": {"notes": ["Relaxed CsTa₃O₆(SeO₃)₂: space group P-3m1, 18 atoms in the primitive cell, 15.34 Å³ per atom, 6.17 g/cm³", "Neighbours: Cs has 12 O at 3.28 Å. Ta1 has 6 O at 1.96 Å [TaO₆ octahedron]. Ta2 has 6 O (3 at 1.87 and 3 at 2.13 Å) [TaO₆ octahedron, uneven bonds, angles 86 to 96°]. Se has 3 O at 1.72 Å [SeO₃ trigonal pyramid]. O1 has 2 Ta at 1.87 and 1.96 Å (175° apart). O2 has 1 Se at 1.72 Å, 1 Ta at 2.13 Å (Se–O–Ta 114°) and 2 Cs at 3.28 Å. The shortest Ta–Ta distance is 3.83 Å.", "Formation energy: −2.355 eV per atom, from bcc Cs (space group Im-3m), bcc Ta (space group Im-3m), trigonal Se (space group P3_121) and O₂ molecules.", "Magnetism: no moments survive from a start with parallel spins.", "Band gap (r²SCAN+rVV10): 3.17 eV, direct, at Γ.", "Band gap in r²SCAN+rVV10, with spin–orbit coupling: 3.09 eV, against 3.17 eV without it. With it the gap is direct, or nearly so.", "In r²SCAN+rVV10 the coupling raises the formation energy by 0.004 eV per atom, to −2.351."]}, "run_times": {"this_calculation": ["r²SCAN+rVV10 single point, 2 runs (18 atoms): 8 s (36 k-points) and 15 s (48 k-points, spin-polarised) on 4 vCPUs (Intel Xeon).", "r²SCAN+rVV10 single point (18 atoms, 196 k-points): 8 s on 16 vCPUs (Intel Xeon).", "r²SCAN+rVV10 relaxation (18 atoms, 48 k-points, 7 steps): 8 s on 16 vCPUs (AMD EPYC).", "r²SCAN+rVV10 single point with band energies (18 atoms, 48 k-points, bands at 51 k-points): 7 s on 16 vCPUs (AMD EPYC).", "r²SCAN+rVV10 single point with band energies (18 atoms, 48 k-points, bands at 3 k-points): 9 s on 4 vCPUs (Intel Xeon).", "r²SCAN+rVV10+SOC single point with band energies (18 atoms, 36 k-points, bands at 8 k-points): 8 s on 16 vCPUs (Intel Xeon).", "Together these used 10 vCPU-minutes."]}}